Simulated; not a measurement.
{"formula": "LaGdO3", "space_group": "Pnma", "property": "electronic permittivity and Born charges", "method": {"name": "HSE06 perturbation theory, with the ions held, on the structure from r²SCAN, in its magnetic order", "program": "dft", "known_error": "In our tests of HSE06 on 15 magnetic insulators, beside four in which it gave no value or didn't finish, the electronic permittivity was typically 6% from the measured one, and no crystal's mean error was much over 10%, except in two compounds of Eu, whose values were 20 and 51% too high."}, "notes": ["The indices and the reflectance, at normal incidence, hold well below the gap and above the vibrations, and the polarisability is by Clausius and Mossotti's relation. A single permittivity is a mean over directions, and the single index and the reflectance follow from the mean electronic permittivity. The principal indices are listed lowest first, and the birefringence is their spread.", "Tensors have x along a and y in the plane of a and b, and a Born tensor is that of the atom at its site's listed position, with a row for each direction of the field. An element's sites are numbered in the structure's order.", "The structure's stability wasn't tested in HSE06.", "The remaining notes are on the crystal's structure and ground state.", "The gap in r²SCAN is typically 20 to 30% too narrow, by our tests.", "r²SCAN can choose the wrong magnetic order, or give one to a crystal that really has none."], "caution": "The crystal's structure or ground state is in some doubt; see the notes after the results.", "values": {"electronic_permittivity": 4.09, "refractive_index": 2.02, "principal_refractive_indices": [1.987, 2.032, 2.047], "birefringence": 0.061, "reflectance_below_the_gap": 0.114, "electronic_polarisability_Å3_per_formula_unit": 9.56, "electronic_permittivity_tensor": [[4.13, 0, 0], [0, 3.95, 0], [0, 0, 4.19]], "born_charges_e": [{"site": "La", "mean": 4.04, "tensor": [[4.18, 0, 0.2], [0, 3.64, 0], [0.37, 0, 4.3]]}, {"site": "Gd", "mean": 3.98, "tensor": [[4.01, -0.17, 0.18], [-0.13, 3.87, 0.25], [0.09, 0.16, 4.06]]}, {"site": "O1", "mean": -2.69, "tensor": [[-2.31, 0, -0.49], [0, -2.86, 0], [-0.52, 0, -2.9]]}, {"site": "O2", "mean": -2.67, "tensor": [[-2.94, 0.32, 0.31], [0.39, -2.32, 0.19], [0.29, 0.17, -2.73]]}]}, "structure": {"cell": {"a": 6.151, "b": 8.641, "c": 5.938}, "sites": [["La", "4c", 0.0491, 0.25, 0.484], ["Gd", "4a", 0, 0, 0], ["O", "4c", 0.4336, 0.25, 0.6365], ["O", "8d", 0.1914, 0.5727, 0.6894]], "relaxed_in": "r²SCAN", "starting_structure": "a guess, made by putting other elements into another crystal's structure, and relaxing or resizing it with learned potentials"}, "ground_state": {"method": "r²SCAN", "program": "dft", "energy_above_hull_meV_per_atom": 36, "magnetic_order": "antiferromagnetic", "kind_of_order_is_decided_in_this_method": false}, "notes_on_the_results": {"notes": ["The field's k-mesh was a little too coarse. So HSE06's response is corrected by half of the change that PBEsol shows from that mesh to a converged one, since HSE06's electronic permittivity changed by about that share in our tests. Uncorrected, the mean electronic permittivity is 4.04.", "The remaining notes are on the crystal's structure and ground state.", "Another structure of this formula, one built by analogy with a form of GdErO₃, in space group C2, lies 19 meV per atom below the crystal.", "The magnetic order is undecided, since the lowest states are too close to rank with confidence.", "The gap depends on the order: in r²SCAN and on the same k-points, another state, with a net moment of 3.5 μB per formula unit, has a gap that is 0.27 eV narrower."]}, "run_times": {"this_property": ["HSE06 single point (20 atoms, 8 k-points, spin-polarised): 35 s on 16 vCPUs (AMD EPYC).", "HSE06 DFPT permittivity and Born charges with their ground state (20 atoms, 8 k-points, spin-polarised): 23 min on 16 vCPUs (AMD EPYC).", "PBEsol single point (20 atoms, 36 k-points, spin-polarised): 13 s on 4 vCPUs (AMD EPYC).", "PBEsol single point (20 atoms, 144 k-points, spin-polarised): 21 s on 16 vCPUs (AMD EPYC).", "PBEsol single point with band energies, 2 runs (20 atoms, 144 k-points, spin-polarised): 26 s (bands at 25 k-points) and 31 s (bands at 93 k-points) on 16 vCPUs (AMD EPYC).", "PBEsol DFPT permittivity and Born charges with their ground state, 2 runs (20 atoms, spin-polarised): 78 s (8 k-points) and 4.2 min (36 k-points, 144-point k-mesh for the field's response in a reduced basis) on 16 vCPUs (AMD EPYC).", "Together these used 8.1 vCPU-hours."]}}